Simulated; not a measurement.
{"material": "an amorphous solid of 64.0% SiO₂, 36.0% Li₂O by moles", "nominal_atomic_percent": {"Li": 24.0, "O": 54.67, "Si": 21.33}, "how_its_cells_were_made": "The learned potential PET-MAD-S 1.6 cooled 6 melts of about 100 atoms (starting temperature 3400 to 4400 K) at 93 to 120 K/ps, with its pressure corrected to DFT's, to 45% of their starting temperature, and then to 300 K in a few ps. VASP, in r²SCAN+rVV10 without spin, then relaxed each glass's atoms and volume at 0 K. Springs kept the hot anions from pairing. So fast a quench leaves more disorder than a real glass has, and the composition may really crystallise or unmix.", "cell": "Number 5 of 6. One cell's values scatter about the glass's.", "atoms_in_the_cell": {"Li": 24, "O": 56, "Si": 22}, "structure": {"method": "A learned potential's quench, last relaxed in r²SCAN+rVV10 by our DFT code.", "cubic_cell_side_angstrom": 10.615, "positions_angstrom": {"Li": [[8.01, 5.57, 4.74], [1.15, 3.13, 9.78], [9.42, 7.46, 6.61], [5.08, 5.84, 3.81], [9.53, 10.33, 4.93], [2.85, 9.83, 0.98], [3.33, 3.86, 10.16], [2.49, 4.0, 7.46], [9.22, 1.83, 3.2], [7.3, 8.13, 8.59], [4.98, 4.83, 6.03], [6.0, 10.56, 8.95], [4.91, 2.58, 7.57], [2.23, 5.64, 5.35], [1.98, 6.41, 8.29], [9.26, 10.04, 7.66], [5.59, 2.29, 10.3], [2.85, 8.4, 3.75], [0.52, 2.71, 1.7], [0.84, 6.04, 2.8], [5.43, 9.08, 1.22], [5.89, 5.01, 1.18], [0.92, 2.28, 5.27], [8.82, 2.06, 0.38]], "O": [[9.67, 0.8, 6.37], [5.2, 0.05, 6.37], [9.72, 4.84, 8.31], [8.19, 5.88, 1.74], [8.8, 0.01, 3.14], [5.31, 4.19, 10.25], [2.23, 0.26, 10.03], [9.17, 7.93, 8.4], [7.03, 4.47, 8.19], [1.21, 5.45, 6.91], [2.36, 2.91, 1.01], [6.18, 10.41, 2.49], [10.61, 1.77, 10.52], [7.34, 9.87, 7.62], [9.35, 5.78, 5.85], [5.83, 8.09, 6.42], [4.64, 1.28, 9.0], [4.49, 4.48, 7.77], [6.43, 4.65, 4.54], [7.52, 8.25, 2.63], [5.11, 2.69, 5.51], [8.43, 4.03, 10.4], [3.73, 7.61, 7.87], [0.65, 10.24, 1.34], [0.51, 1.55, 3.38], [10.22, 3.34, 6.24], [5.85, 6.54, 8.99], [7.14, 9.67, 4.87], [9.01, 8.06, 0.42], [5.4, 8.97, 9.75], [2.37, 2.48, 8.56], [6.59, 2.28, 3.25], [2.54, 3.51, 5.58], [2.07, 6.35, 1.45], [2.83, 0.02, 7.54], [9.94, 8.57, 5.3], [3.68, 8.47, 1.96], [3.68, 7.06, 10.36], [2.72, 0.58, 2.38], [9.29, 3.37, 2.12], [3.68, 2.87, 3.33], [10.41, 9.84, 9.56], [7.77, 2.54, 5.57], [1.88, 5.0, 9.68], [4.76, 1.7, 1.35], [1.46, 7.02, 4.26], [0.71, 7.34, 9.95], [10.05, 7.48, 2.82], [8.59, 2.48, 8.15], [10.54, 5.28, 0.88], [4.09, 6.36, 5.42], [1.15, 9.49, 3.71], [3.44, 8.93, 5.59], [7.13, 1.52, 0.65], [3.11, 0.97, 5.11], [4.69, 6.02, 2.05]], "Si": [[4.26, 7.66, 6.3], [1.15, 0.21, 2.79], [3.61, 10.46, 6.16], [8.45, 3.98, 8.77], [3.29, 2.07, 1.97], [6.52, 3.06, 4.68], [10.33, 4.93, 6.76], [7.48, 9.77, 3.29], [1.19, 5.96, 0.1], [9.09, 4.61, 1.17], [3.6, 6.97, 1.39], [9.05, 2.22, 6.58], [5.59, 4.91, 8.84], [3.57, 2.54, 4.89], [0.3, 8.11, 4.15], [4.67, 7.66, 9.25], [8.73, 7.45, 1.89], [3.05, 1.07, 8.81], [0.62, 0.31, 10.46], [6.25, 1.35, 1.94], [6.46, 9.62, 6.33], [9.98, 8.25, 9.71]]}}, "density": {"method": "The volume that VASP's r²SCAN+rVV10 gave after the learned potential's quench.", "known_error": "It was 4% from the measured density (root mean square) in 45 oxide glasses and dense films.", "g_per_cm3": 2.33}, "thermal_conductivity": {"method": "Calculated by the harmonic theory of Allen and Feldman, in r²SCAN+rVV10 without spin, by our plane-wave PAW DFT code. That relaxed the cell's atoms again at its volume, to 0.003 eV/Å, and found its force constants by perturbation theory, at 500 eV and Γ. They were interpolated to 4×4×4 wavevectors, with the long-ranged forces of the Born charges. A mode's diffusivity sums its couplings to the others by the heat flux, and we gave that sum's delta function a Gaussian's standard deviation of 1.4 meV, which is four spacings of the lower half of the modes. The modes have Bose–Einstein statistics, and the structure is frozen at every temperature. Anharmonicity, the long free paths of sound waves, any electrons' heat and a film's interfaces are left out.", "known_error": "It usually reads low, and it failed its check on films. For about 55 bulk oxide glasses at room temperature, it gave a median 0.8 of the measured value, and 0.65 to 1.1 for eight in ten. About a quarter of those were measured as diffusivities, which we multiplied by our own heat capacities. For 19 oxide and nitride films the median was 0.8 too, but that range was 0.5 to 1.6, and it predicted the changes between one laboratory's films no better than assuming none. In–Zn and In–Ga–Zn oxides read 0.45 to 0.75, and no oxide of Hf or Zr could be checked. Other temperatures are nearly unchecked, and the cold values can be much lower still, as Si₃N₄'s was at 100 K.", "cautions": ["Some of these results are doubtful; see the notes after them."], "at_300_k_w_per_m_k": 1.02, "along_x_y_and_z_at_300_k_w_per_m_k": [0.976, 1.01, 1.08], "by_temperature_w_per_m_k": {"100 K": 0.478, "150 K": 0.686, "200 K": 0.835, "250 K": 0.942, "300 K": 1.02, "400 K": 1.12, "500 K": 1.19, "600 K": 1.23}, "notes_on_the_results": {"cautions": ["In this cell, some interpolated modes away from Γ are imaginary, and are left out."]}}, "dielectric_response": {"method": "Perturbation theory in r²SCAN+rVV10 by our DFT code, on a shifted 2×2×2 mesh, with the ions' part from the harmonic modes at Γ. One soft mode can dominate that part in a cell.", "known_error": "These weren't themselves checked against measurements. In 356 oxide cells both constants were a median 2% above those of a method in VASP, whose static constant erred by about 25% against measured oxides. That one was 1.6 to 1.8 times too high for five of nine films with much La or Zr, and only 0.4 to 0.6 of the four highest measured constants, those of Nb₂O₅, SrTa₂O₆, LaLuO₃ and a bismuth borate.", "electronic_dielectric_constant": 2.38, "static_dielectric_constant": 7.15, "mean_born_charges_e": {"Li": 1.04, "O": -1.64, "Si": 3.04}}, "run_times": ["r²SCAN+rVV10 relaxation, perturbation theory with a field and Allen–Feldman sums in our DFT code (102 atoms): 375 s on 16 vCPUs (AMD EPYC)."]}